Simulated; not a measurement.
{"formula": "K3NaMo2O8", "space_group": "P-3m1", "property": "electric field gradients and quadrupole couplings", "method": {"name": "r²SCAN", "program": "dft", "known_error": "In our tests on 74 crystals, 83 quadrupole couplings of various elements lay typically 10% from the measured ones, and within 25% four times in five, though small ones can be far off."}, "notes": ["The gradients are for atoms at rest. Vzz is the tensor's principal value of largest size. A coupling is the size of eQVzz/h, for the isotope's tabulated quadrupole moment Q (Stone, IAEA, INDC(NDS)-0833, 2021). A site's number counts its element's sites in the structure's order.", "The remaining notes are on the crystal's structure and ground state.", "In a wide-gap oxide of Ti, V, Nb, Ta, Mo or W, the gap in r²SCAN is typically 0 to 15% below the measured edge of absorption, by our tests."], "values": {"sites": {"K1": {"Vzz_1e21_V_per_m2": -2.69, "asymmetry": 0.0, "isotope": "39K", "quadrupole_coupling_size_MHz": 3.93, "highest_NQR_line_MHz": 1.96}, "K2": {"Vzz_1e21_V_per_m2": -1.2, "asymmetry": 0.0, "isotope": "39K", "quadrupole_coupling_size_MHz": 1.76, "highest_NQR_line_MHz": 0.878}, "Na": {"Vzz_1e21_V_per_m2": -0.79, "asymmetry": 0.0, "Vzz_axis": "along c", "isotope": "23Na", "quadrupole_coupling_size_MHz": 1.99, "highest_NQR_line_MHz": 0.996}, "Mo": {"Vzz_1e21_V_per_m2": -5.28, "asymmetry": 0.0, "isotope": "95Mo", "quadrupole_coupling_size_MHz": 2.81, "highest_NQR_line_MHz": 0.842}, "O1": {"Vzz_1e21_V_per_m2": 0.85, "asymmetry": 0.0, "isotope": "17O", "quadrupole_coupling_size_MHz": 0.529, "highest_NQR_line_MHz": 0.159}, "O2": {"Vzz_1e21_V_per_m2": 1.18, "asymmetry": 0.76, "isotope": "17O", "quadrupole_coupling_size_MHz": 0.733, "highest_NQR_line_MHz": 0.202}}}, "structure": {"cell": {"a": 5.995, "c": 7.618}, "sites": [["K", "1a", 0, 0, 0], ["K", "2d", "1/3", "2/3", 0.3484], ["Na", "1b", 0, 0, 0.5], ["Mo", "2d", "1/3", "2/3", 0.7863], ["O", "2d", "1/3", "2/3", 0.0168], ["O", "6i", 0.1748, 0.8252, 0.7001]], "relaxed_in": "r²SCAN", "starting_structure": "a calculated one from the Materials Cloud three-dimensional crystals database, as copied in the data set Massive Atomic Diversity"}, "ground_state": {"method": "r²SCAN", "program": "dft", "energy_above_hull_meV_per_atom": 5, "magnetic_order": "none"}, "run_times": {"this_property": ["r²SCAN single point with electric field gradients (14 atoms, 240 k-points): 8 s on 4 vCPUs (AMD EPYC)."]}}